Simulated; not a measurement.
{"formula": "ErHg3", "space_group": "P6_3/mmc", "property": "optical response and colour of a metal", "method": {"name": "r²SCAN", "program": "our DFT code", "known_error": "In our tests on 21 metals, its reflectance near 633 nm missed the measured one by 4 percentage points in the median, but by 19 to 28 in copper, TiN and AuAl₂, and in an earlier test by 38 in VN."}, "notes": ["The spectrum is that of independent particles, without local fields or spin–orbit coupling. The free electrons' damping isn't calculated, but taken as 0.1 eV. The transitions between bands are smeared by 0.1 eV, and their lifetimes, which would smooth peaks and dips, are left out.", "A reflectance is a flat surface's at normal incidence, and the colour is that of its mirror reflection in daylight. They and ε are means over polarisations. The film is free-standing and has that mean ε, and the sunlight is AM1.5G. The sphere is far smaller than the wavelength, and a value for a range is a mean over photon energy.", "The 4f electrons of Er are held in the core, so every transition from or to them is missing.", "The lowest plasmon is taken as the first energy at which ε₁ rises through zero with an ε₂ under 2, or under 5 if that zero is sharp. The strongest peak of energy loss can lie far higher. Over 8 eV ε₁ often grazes zero, so the plasmon can be many eV wide, and another zero could have counted. Its energy hasn't been tested against measurement.", "The remaining notes are on the crystal's structure and ground state.", "Er is calculated as trivalent, with its 4f electrons held in the core, so their moment and levels are left out. Its PAW file is pslibrary's, regenerated with an added f projector that was set by agreement with VASP.", "The ground state's values with spin–orbit coupling are our DFT code's without it, plus the changes that VASP finds in r²SCAN, since our DFT code can't add it with our PAW files that hold 4f electrons in the core."], "caution": "The crystal's structure or ground state is in some doubt; see the notes after the results.", "structure": {"cell": {"a": 6.55, "c": 4.917}, "sites": [["Er", "2c", "1/3", "2/3", 0.25], ["Hg", "6h", 0.8331, 0.6662, 0.25]], "relaxed_in": "r²SCAN", "starting_structure": "a calculated one from the Materials Project"}, "values": {"unscreened_plasma_energy_of_free_electrons_eV": 5.52, "least_unscreened_plasma_energy_over_polarisations_eV": 5.4, "polarisation_of_plasmon_and_onset": "none, as they are those of the mean ε", "lowest_plasmon_eV": 9.39, "interband_onset_eV": null, "reflectance_percent": {"450 nm": 61, "550 nm": 67, "633 nm": 74, "650 nm": 75}, "permittivity_at_633_nm": {"ε1": -16, "ε2": 14}, "interband_ε2": {"0.5 eV": 107, "0.75 eV": 62, "1 eV": 48, "1.25 eV": 35, "1.5 eV": 27, "2 eV": 13, "3 eV": 9.6, "5 eV": 5.3}, "plasmonic_quality_−ε1/ε2_at_633_nm": 1.1, "colour_CIELAB": {"L*": 86, "a*": 3, "b*": 6, "C*": 6}, "sunlight_absorbed_by_an_opaque_piece_percent": 27, "daylight_through_a_10_nm_film_percent": 30, "width_of_hyperbolic_range_eV": 0.0, "absorption_of_a_small_sphere_in_water_um2_per_um3": {"400 to 700 nm": 20, "700 to 1350 nm": 3.1}, "mean_interband_ε2_from_800_to_2500_nm": 50}, "ground_state": {"method": "r²SCAN", "program": "our DFT code", "energy_above_hull_meV_per_atom": 0, "magnetic_order_without_4f_moments": "none"}, "notes_on_the_results": {"notes": ["The free electrons' plasma energy is 5.52 eV (5.6 across c and 5.4 along c). With the transitions between bands, the lowest plasmon lies at 9.39 eV, where the mean ε₁ rises through zero and ε₂, with the free electrons' part, is 1.9.", "The mean ε₂ of the transitions between bands is already over 1 at 0.3 eV, the lowest energy that is looked at, so no onset is given. A clear window, in which it stays under 1 just above the plasmon, is looked for only where the plasmon lies under 5 eV.", "At 633 nm, depending on the polarisation, it reflects 77% across c and 69% along c, a contrast of 8 points.", "The absorption of a small sphere of it in water has no strong, clear peak between 0.5 and 5 eV, but rises to 100 μm² per μm³ by 5 eV. The sphere's plasmon needs ε₁ near −3.5 and a small ε₂.", "The remaining notes are on the crystal's structure and ground state.", "Learned potentials relaxed some other structures of this formula and put them higher, and DFT didn't calculate them, so one may still be lower."]}, "run_times": {"this_property": ["Our DFT code, r²SCAN single point with independent-particle optics (8 atoms, 441 k-points, 62 empty bands): 16 min on 4 vCPUs (AMD EPYC)."]}}